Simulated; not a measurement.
{"fragment": "Cl", "formula": "Cl", "face": "Ir(111)", "about": "Part of a network of reactions for the thermal atomic layer deposition of Ir on itself. The slab was cut from the crystal at rev-vdW-DF2's lattice (a = 3.859 Å), and is 11.1 Å thick, with its lowest 67% of atoms held. In rev-vdW-DF2's tests of this slab with Cl, CO and an adatom, a finer k-mesh than the energies' moved an energy of adsorption by up to 0.02 eV (1.0%), a wider cell (where the site was the same) by 0.05 eV (2.3%), and more held layers by 0.06 eV (2.9%), where the percentages are of those energies' mean size.", "method": "Plane-wave PAW DFT. rev-vdW-DF2 made the structures and vibrations, from starts that learned potentials proposed, and r²SCAN+rVV10, optB88-vdW and RPBE are single points on those structures. optB88-vdW is close kin to rev-vdW-DF2, so their agreement shows little, and RPBE has no dispersion, so it binds large fragments too weakly. A star marks what is adsorbed. Each fragment is alone in its cell on a clean face, where a film that grows is crowded and rough. Energies are electronic, with no zero-point energy unless they say so. The slab is Ir96, with its lowest 64 atoms held, in a cell of 1.03 nm² by 27.5 Å, with a dipole correction. Its k-mesh is 2×2 shifted for structures and 3×3 shifted for energies, which are extrapolated from a Gaussian smearing of 0.2 eV. Each energy had a search for lower electronic states. rev-vdW-DF2's also tested for a magnet, and the other methods have spin only where it found one. Free molecules and solids were relaxed in rev-vdW-DF2 too, in cells and meshes of their own, and each method has one cutoff for them and the slab. Atoms count as bonded within 1.22 times the sum of their covalent radii plus 0.1 Å, and hollows of different stacking aren't told apart. Wavenumbers are with the slab held still, so by the reduced mass the stretch of a bond to one of its atoms is too low, by up to about half where that atom is much the lighter.", "search": "The learned potential PET-MAD relaxed 32 starts, which were made by docking it at random sites. Another learned potential relaxed 48 more starts. DFT relaxed 4 of the proposed structures.", "known_errors": ["Against 9 binding energies of H, O and small molecules on Ru, Rh and Ir, derived from measurements, the mean absolute error was 0.33 eV (29% of the mean size) in rev-vdW-DF2, 0.49 (43%) in r²SCAN+rVV10, 0.33 (29%) in optB88-vdW and 0.29 (25%) in RPBE. In rev-vdW-DF2, all of them were too strong. RPBE's error is mostly that of NH₃ and two alkanes, which it binds too weakly or not at all. In rev-vdW-DF2, 7 differences between them of over 0.2 eV (0.61 on average) were 25% off, and 100% had the right sign. So rev-vdW-DF2 missed our pass mark (0.2 eV and 25%, with differences under 50% off and 85% right in sign). Trends between faces are barely tested. No measured case had a halogen, a precursor or a large ligand, or was on Mo or a compound.", "A random 75 early fragments were searched again, about three times as hard and from another seed. In rev-vdW-DF2 that found a state over 0.1 eV lower (3% of a mean formation energy) in 6 of them, by at most 0.8 eV. The larger ones among them had had about 50 to 65 starts on PET-MAD, where later ones have 112."], "adsorption_energy_eV": {"reaction": "Cl(g) → Cl*", "unpaired_electrons_in_the_gas": 1, "rev-vdW-DF2": -3.22, "r²SCAN+rVV10": -3.4, "optB88-vdW": -3.12, "RPBE": -2.56, "range": "0.84 eV, 27% of their mean size (0.28 eV without RPBE)", "signs": "agree"}, "formation_energy_eV": {"reaction": "HCl(g) → Cl* + 0.5 H2(g)", "rev-vdW-DF2": -0.94, "r²SCAN+rVV10": -1.13, "optB88-vdW": -0.92, "RPBE": -0.36, "range": "0.77 eV, 92% of their mean size (0.21 eV without RPBE)", "signs": "agree"}, "desorption": {"about": "Whole, by detailed balance with an ideal gas, assuming that every collision sticks with no barrier, on 15 sites a nm². It may react sooner. The adsorbate's atoms vibrate harmonically on a rigid slab, with imaginary modes and those under 50 cm⁻¹ raised to that, which understates the entropy of what is loosely bound.", "°C": [200, 300, 400], "rev-vdW-DF2_zero_point_change_on_adsorbing_eV": 0.03, "free_energy_of_adsorption_at_10_Pa_eV": {"rev-vdW-DF2": [-2.22, -2.01, -1.8], "r²SCAN+rVV10": [-2.39, -2.19, -1.98], "optB88-vdW": [-2.11, -1.9, -1.7], "RPBE": [-1.56, -1.35, -1.15]}, "log10_rate_constant_per_s": {"rev-vdW-DF2": [-19.5, -13.6, -9.4], "r²SCAN+rVV10": [-21.4, -15.1, -10.8], "optB88-vdW": [-18.4, -12.7, -8.7], "RPBE": [-12.5, -7.8, -4.5], "range": [8.9, 7.3, 6.3], "range_without_RPBE": [3.0, 2.4, 2.1]}}, "in_rev-vdW-DF2": {"bonded": "Cl to 3 Ir", "bonds_to_the_slab_Å": {"Cl1–Ir(s)": [2.49, 2.49, 2.49]}, "bader_charge_e": -0.32, "work_function_eV": {"clean": 5.75, "with_it": 5.55}, "d_band_centre_of_the_bonded_atoms_when_clean_eV": -2.13, "largest_move_of_a_slab_atom_Å": 0.06, "wavenumbers_cm-1": "121 123 223", "poses_and_their_eV_above_it_on_the_structures_mesh": [["Cl to 3 Ir", 0.0], ["Cl to 3 Ir", 0.15], ["Cl to 1 Ir", 0.31]], "structure_Å": "Cl1 0.00 0.00 1.91; Ir(s) 0.01 -1.63 0.02; Ir(s) -1.41 0.81 0.02; Ir(s) 1.42 0.81 0.02"}, "run_times": ["a search for a fragment's poses with the learned potential PET-MAD (97 atoms): 55 s on 16 vCPUs (AMD EPYC).", "relaxations with a learned potential, and not DFT (97 atoms): 3 s on one shared H100.", "rev-vdW-DF2 relaxation of a slab, 5 runs (96 to 97 atoms): 58 to 159 s each on 16 vCPUs (AMD EPYC).", "rev-vdW-DF2 single point on a slab, with a search for lower electronic states, 3 runs (96 to 97 atoms): 30 to 609 s each on 16 vCPUs (AMD EPYC).", "r²SCAN+rVV10 single point on a slab, with a search for lower electronic states, 2 runs (96 to 97 atoms): 206 to 384 s each on 16 vCPUs (AMD EPYC).", "optB88-vdW single point on a slab, with a search for lower electronic states, 2 runs (96 to 97 atoms): 52 to 85 s each on 16 vCPUs (AMD EPYC).", "RPBE single point on a slab, with a search for lower electronic states, 2 runs (96 to 97 atoms): 39 to 90 s each on 16 vCPUs (AMD EPYC).", "rev-vdW-DF2 force constants of an adsorbate by finite differences in the DFT code (97 atoms): 178 s on 16 vCPUs (AMD EPYC)."]}